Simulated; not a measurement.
{"formula": "Sc3Au2Ga3", "space_group": "P-62m", "property": "optical response and colour of a metal", "method": {"name": "r²SCAN", "program": "dft", "known_error": "In our tests on 21 metals, its reflectance near 633 nm missed the measured one by 4 percentage points in the median, but by 19 to 28 in copper, TiN and AuAl₂, and in an earlier test by 38 in VN."}, "notes": ["The spectrum is that of independent particles, without local fields or spin–orbit coupling. The free electrons' damping isn't calculated, but taken as 0.1 eV. The transitions between bands are smeared by 0.1 eV, and their lifetimes, which would smooth peaks and dips, are left out.", "A reflectance is a flat surface's at normal incidence, and the colour is that of its mirror reflection in daylight. They and ε are means over polarisations. The film is free-standing and has that mean ε, and the sunlight is AM1.5G. The sphere is far smaller than the wavelength, and a value for a range is a mean over photon energy. The dip is the lowest clear local minimum from 390 to 750 nm, and its place is only rough.", "r²SCAN puts the filled d bands of Au too high, so any transitions from them begin too low, in a true metal by some tenths of an eV.", "The lowest plasmon is taken as the first energy at which ε₁ rises through zero with an ε₂ under 2, or under 5 if that zero is sharp. The strongest peak of energy loss can lie far higher. Over 8 eV ε₁ often grazes zero, so the plasmon can be many eV wide, and another zero could have counted. Its energy hasn't been tested against measurement."], "structure": {"cell": {"a": 7.135, "c": 3.437}, "sites": [["Sc", "3f", 0.3911, 0, 0], ["Au", "2d", "1/3", "2/3", 0.5], ["Ga", "3g", 0.7682, 0, 0.5]], "relaxed_in": "r²SCAN", "starting_structure": "a calculated one from the Alexandria database"}, "values": {"unscreened_plasma_energy_of_free_electrons_eV": 4.33, "least_unscreened_plasma_energy_over_polarisations_eV": 3.2, "polarisation_of_plasmon_and_onset": "along c", "lowest_plasmon_eV": 13.34, "interband_onset_eV": null, "reflectance_percent": {"450 nm": 46, "550 nm": 53, "633 nm": 59, "650 nm": 61}, "permittivity_at_633_nm": {"ε1": -6.2, "ε2": 16}, "dip_in_reflectance": {"wavelength_nm": 460, "reflectance_percent": 46}, "interband_ε2": {"0.5 eV": 76, "0.75 eV": 58, "1 eV": 49, "1.25 eV": 38, "1.5 eV": 30, "2 eV": 15, "3 eV": 16, "5 eV": 7.2}, "plasmonic_quality_−ε1/ε2_at_633_nm": 0.4, "colour_CIELAB": {"L*": 78, "a*": 0, "b*": 5, "C*": 6}, "sunlight_absorbed_by_an_opaque_piece_percent": 36, "daylight_through_a_10_nm_film_percent": 27, "width_of_hyperbolic_range_eV": 0.0, "absorption_of_a_small_sphere_in_water_um2_per_um3": {"400 to 700 nm": 17, "700 to 1350 nm": 3.8}, "mean_interband_ε2_from_800_to_2500_nm": 49}, "ground_state": {"method": "r²SCAN", "program": "dft", "energy_above_hull_meV_per_atom": 90, "magnetic_order": "none"}, "notes_on_the_results": {"notes": ["The free electrons' plasma energy is 4.33 eV (3.2 across c and 6.0 along c). The plasmon is given for light polarised along c, where the crystal conducts best. That polarisation's ε₁ first rises through zero at 2.52 eV, but with an ε₂ of 11 that is too damped to count as a plasmon. The lowest zero that is sharp, or has little loss, is the plasmon at 13.34 eV.", "Up to 8 eV, the mean ε₂ of the transitions between bands has a local peak of 17 at 2.9 eV. For light polarised along c, the ε₂ of the transitions between bands is already over 1 at 0.3 eV, the lowest energy that is looked at, so no onset is given. A clear window, in which it stays under 1 just above the plasmon, is looked for only where the plasmon lies under 5 eV.", "At 633 nm, depending on the polarisation, it reflects 60% across c and 57% along c, a contrast of 3 points.", "Between 0.5 and 5 eV, a small sphere of it in water absorbs with its most prominent peak at 2.64 eV, where its cross-section for each volume is 22 μm² per μm³ and ε is −2.0 + 13i for the polarisation that absorbs most. By 5 eV that cross-section has risen further, to 76. The sphere's plasmon needs ε₁ near −3.5 and a small ε₂.", "From 0.70 eV to 1.21 eV, ε₁ is negative for one polarisation and positive for another, and that is the widest of several such stretches. But to count as hyperbolic it has to be larger in size than ε₂ in both, and no such range is 0.05 eV wide. Within that stretch it comes nearest at 0.96 eV, where ε is 8.8 + 51i across c and −47 + 50i along c."]}, "run_times": {"this_property": ["r²SCAN single point with independent-particle optics (8 atoms, 468 k-points, 117 bands, k·p interpolation between the k-points): 86 s on 4 vCPUs (Intel Xeon)."]}}